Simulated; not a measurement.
{"formula": "LaRu2Si", "space_group": "Cmcm", "property": "relaxed structure and formation energy", "method": {"name": "r²SCAN", "program": "dft", "known_error": "On alloys and other crystals with few anions or none in our tests, it missed measured formation enthalpies by 0.05 eV per atom and volumes by 1.5% on average. Its competing phases and elements may have used any of our builds. Put on one zero, their energies agreed within 0.13 meV per atom in nine of ten, but about one magnetic run in fifty ended in another state."}, "notes": ["A learned potential took the relaxation's first steps, and DFT finished it. No distortion of lower symmetry was looked for, except any that an order of spins or orbitals brings, so the crystal may be unstable against one.", "The hull is built from a list of measured and predicted phases of these elements, in the same method. Most of those were relaxed by a learned potential and then loosely by DFT, which in a few left the potential's cell as it was.", "In our tests the cohesive energies of 22 transition metals missed by 0.4 eV per atom on average, and a compound carries its elements' errors in proportion.", "The states at the Fermi level are averaged over about 0.1 eV.", "A label such as Ru1 counts that element's sites, in the structure's order.", "The formation energy is relative to double hcp La, hcp Ru and diamond Si.", "Our list of phases has no other structure of this formula, so none was compared."], "structure": {"cell": {"a": 4.36, "b": 16.305, "c": 4.279}, "sites": [["La", "4c", 0, 0.1051, 0.25], ["Ru", "4c", 0, 0.4699, 0.25], ["Ru", "4c", 0, 0.7498, 0.25], ["Si", "4c", 0, 0.3164, 0.25]], "relaxed_in": "r²SCAN", "before_relaxation": {"source": "a calculated one from the Open Quantum Materials Database", "space_group": "Cmcm", "cell": {"a": 4.354, "b": 16.447, "c": 4.296}, "sites": [["La", "4c", 0, 0.1055, 0.25], ["Ru", "4c", 0, 0.4693, 0.25], ["Ru", "4c", 0, 0.7498, 0.25], ["Si", "4c", 0, 0.3171, 0.25]]}}, "values": {"formation_energy_eV_per_atom": -0.635, "energy_above_hull_meV_per_atom": 16, "cohesive_energy_eV_per_atom": 5.93, "band_gap_eV": 0.0, "states_at_fermi_level_per_eV_per_atom": 0.56, "unenhanced_sommerfeld_coefficient_mJ_per_K2_per_mol_of_atoms": 1.32, "density_g_per_cm3": 8.06, "volume_Å3_per_atom": 19.01, "magnetic_order": "none", "dimensions_of_bonding": 3, "is_polar": false, "nearest_neighbours_Å": {"Ru–Ru": 2.35, "Ru–Si": 2.4, "La–Ru": 3.1}, "neighbours": {"La": "10 Ru at 3.10 to 3.29 Å, 5 Si (4 at 3.31 and 1 at 3.45 Å) and 2 La at 4.04 Å", "Ru1": "2 Ru at 2.35 Å, 1 Si at 2.50 Å and 6 La (2 at 3.10 and 4 at 3.29 Å)", "Ru2": "4 Si (2 at 2.40 and 2 at 2.44 Å), 4 Ru at 3.05 Å and 4 La (2 at 3.19 and 2 at 3.21 Å)", "Si": "5 Ru (2 at 2.40, 2 at 2.44 and 1 at 2.50 Å) and 4 La at 3.31 Å [1 more La at 3.45 Å]"}, "shortest_distances_of_other_pairs_Å": {"Si–Si": 3.74}, "lowest_mixture_of_other_formulas": [{"formula": "LaRu2Si2", "space_group": "I4/mmm", "share_of_atoms": 0.625, "formation_energy_eV_per_atom": -0.944, "structure_is_from": "the Materials Project"}, {"formula": "LaRu", "space_group": "P6_3/mmc", "share_of_atoms": 0.25, "formation_energy_eV_per_atom": -0.244, "structure_is_from": "OQMD"}, {"formula": "Ru", "share_of_atoms": 0.125}], "energy_above_that_mixture_meV_per_atom": 16}, "notes_on_the_results": {"notes": ["The relaxed crystal is itself among the listed phases, one from OQMD.", "No lower state came from starting with parallel or opposed spins."]}, "run_times": {"relaxation_and_ground_state": ["The learned potential PET-MAD, first guess at the structure, which DFT may not use (8 atoms): 12 s on 4 vCPUs (Intel Xeon).", "r²SCAN single point, 9 runs: from 7 s (8 atoms, 224 k-points, light settings) to 69 s (16 atoms, 108 k-points, spin-polarised, light settings) on 4 vCPUs (Intel Xeon), summing to 3.5 min.", "r²SCAN single point (8 atoms, 224 k-points, spin-polarised, light settings): 3 s on one H100 GPU.", "r²SCAN single point, 3 runs: from 5 s (8 atoms, 540 k-points) to 18 s (16 atoms, 144 k-points, spin-polarised, light settings) on 16 vCPUs, summing to 33 s.", "r²SCAN relaxation (8 atoms, 280 k-points, 5 steps): 27 s on 4 vCPUs (Intel Xeon Platinum 8259CL).", "r²SCAN relaxation (8 atoms, 540 k-points, 5 steps): 5 s on one H100 GPU.", "r²SCAN single point with band energies (8 atoms, 320 k-points, bands at 262 k-points): 20 s on 4 vCPUs (AMD EPYC 9R45).", "Together these used 27 vCPU-minutes and 8 s of an H100."]}}